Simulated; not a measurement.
{"step": "AlH3Cl* + Rh(CO)2* → RhH(CO)2* + AlH2Cl*", "face": "RhAl(110)", "about": "Part of a network of reactions for the thermal atomic layer deposition of RhAl on itself. The slab was cut from the crystal at rev-vdW-DF2's lattice (a = 2.990 Å), and is 6.4 Å thick, with its lowest 50% of atoms held and Al and Rh outermost. In rev-vdW-DF2 it had the lowest surface energy of 8 endings of 5 low-index faces that aren't polar, each in its smallest cell, at chemical potentials midway between those of the film's equilibria with its two neighbouring solids. In rev-vdW-DF2's tests of this slab with Cl, CO and an adatom, a finer k-mesh than the energies' moved an energy of adsorption by up to 0.04 eV (2.3%), a wider cell (where the site was the same) by 0.009 eV (0.5%), and more held layers by 0.06 eV (3.7%), where the percentages are of those energies' mean size.", "method": "Plane-wave PAW DFT in our DFT code. rev-vdW-DF2 made the structures and vibrations, from starts that learned potentials proposed, and r²SCAN+rVV10, optB88-vdW and RPBE are single points on those structures. optB88-vdW is close kin to rev-vdW-DF2, so their agreement shows little, and RPBE has no dispersion, so it binds large fragments too weakly. A star marks what is adsorbed. Each fragment is alone in its cell on a clean face, where a film that grows is crowded and rough. Energies are electronic, with no zero-point energy unless they say so. The slab is Al32Rh32, with its lowest 32 atoms held, in a cell of 1.01 nm² by 25 Å, with a dipole correction. Its k-mesh is 2×2 shifted for structures and 3×3 for energies, which are extrapolated from a Gaussian smearing of 0.2 eV. Each energy had a search for lower electronic states. rev-vdW-DF2's also tested for a magnet, and the other methods have spin only where it found one. Wavenumbers are with the slab held still, so by the reduced mass the stretch of a bond to one of its atoms is too low, by up to about half where that atom is much the lighter. Reactants and products are each at their lowest found, and apart, from runs that aren't among those timed here. Atoms count as bonded within 1.22 times the sum of their covalent radii plus 0.1 Å, and hollows of different stacking aren't told apart.", "search": "The learned potential PET-MAD began 18 scans and 40 guesses with the bonds half made, and refined the lowest, which it also tried at 24 other places. Another learned potential climbed from 32 copies of the lowest tops. DFT tried 2 of the lowest paths, and a lower one may exist. Moves between sites and conformers are taken to be faster than the step. One calculator jumped between all these structures, which is the likely cause of any warning on its trajectory's energy.", "known_errors": ["Against 15 barriers of small molecules on Ru, Rh, Ir and NiAl, derived from measurements (three are those of functionals that match molecular beams, one of them RPBE), the mean absolute error was 0.41 eV (46% of the mean size) in rev-vdW-DF2, 0.50 (55%) in r²SCAN+rVV10, 0.35 (39%) in optB88-vdW and 0.16 (18%) in RPBE. On average rev-vdW-DF2 put the 7 from the gas 0.56 eV (77%) too low, the 5 splittings on the surface 0.29 eV (31%) too low and the 3 recombinations 0.28 eV (22%) too high. In rev-vdW-DF2, 29 differences between them of over 0.2 eV (0.87 on average) were 58% off, and 86% had the right sign. So rev-vdW-DF2 missed our pass mark (0.2 eV and 25%, with differences under 50% off and 85% right in sign). RPBE met it. Trends between faces are barely tested. No measured case had a halogen, a precursor or a large ligand, or was on Mo or a silicide.", "In all 26 whole reactions that were checked against tabulated enthalpies (of metal halides, carbonyls and RuO₄), all four methods put the way from the gaseous precursor to the film too far uphill, by a mean 1.6 to 1.9 eV a molecule (47% to 57% of the mean size). Their spread doesn't show this error, and how it's shared among the steps is unknown.", "A random 162 steps were searched again on PET-MAD alone, about three times as hard and from another seed. In rev-vdW-DF2 its top was over 0.1 eV lower (about 14% of a typical barrier) in 24, and that much higher in 11. Only 10 of the lower ones were converged saddles that lead to the products, and those were at most 0.5 eV lower.", "As a test of the program alone, VASP made r²SCAN+rVV10 single points on the same structures for 1099 steps of smaller fragments without spin. Its barriers differed from our DFT code's by a mean 0.004 eV (0.6% of their mean size), and by at most 0.03."], "outcome": "The top is a saddle that was converged on DFT's forces, with a negative curvature along its mode. DFT relaxations from its two sides gave the structures before and after it. Those could stop at 0.05 eV/Å, so either may be a shelf and no true minimum.", "top_above_the_reactants_eV": {"rev-vdW-DF2": 1.09, "r²SCAN+rVV10": 1.17, "optB88-vdW": 1.05, "RPBE": 0.9, "range": "0.27 eV, 26% of their mean size (0.12 eV without RPBE)"}, "reaction_energy_eV": {"rev-vdW-DF2": -0.03, "r²SCAN+rVV10": -0.09, "optB88-vdW": 0.03, "RPBE": -0.28, "range": "0.31 eV, 288% of their mean size (0.12 eV without RPBE)", "signs": "too near zero to tell"}, "rates": {"about": "By transition-state theory, at kT/h over the highest in free energy of the top and the two sides, with no tunnelling, diffusion or count of equivalent paths. Where two fragments meet, a constant is per site, and is to be multiplied by both coverages. The adsorbate's atoms vibrate harmonically on a rigid slab, with imaginary modes and those under 50 cm⁻¹ raised to that, which understates the entropy of what is loosely bound.", "°C": [200, 300, 400], "forward": {"rev-vdW-DF2_zero_point_change_to_the_top_eV": -0.02, "rev-vdW-DF2_prefactor_over_the_top_at_300_°C_per_s": "1.0e+13", "log10_rate_constant_per_s": {"rev-vdW-DF2": [1.6, 3.6, 5.0], "r²SCAN+rVV10": [0.7, 2.9, 4.4], "optB88-vdW": [2.0, 4.0, 5.3], "RPBE": [3.6, 5.2, 6.4], "range": [2.9, 2.3, 2.0], "range_without_RPBE": [1.3, 1.1, 0.9]}}, "backward": {"rev-vdW-DF2_zero_point_change_to_the_top_eV": 0.01, "rev-vdW-DF2_prefactor_over_the_top_at_300_°C_per_s": "9.3e+11", "log10_rate_constant_per_s": {"rev-vdW-DF2": [0.0, 2.1, 3.5], "r²SCAN+rVV10": [-1.5, 0.8, 2.5], "optB88-vdW": [1.0, 2.9, 4.2], "RPBE": [-0.8, 1.4, 3.0], "range": [2.5, 2.1, 1.7], "range_without_RPBE": [2.5, 2.1, 1.7]}}}, "in_rev-vdW-DF2": {"apart": {"AlH3Cl*": "Al to 2 Al and 2 Rh; Cl to 1 Al; H to 1 Rh (×2)", "Rh(CO)2*": "Rh to 2 Al and 2 Rh; C to 1 Rh (×2)", "AlH2Cl*": "Al to 2 Al and 2 Rh; H to 1 Rh (×2)", "RhH(CO)2*": "Rh to 2 Al and 2 Rh; C to 1 Rh; H to 1 Rh"}, "along_the_path": {"before": {"eV_against_the_top_on_the_structures_mesh": -0.91, "parting_Al1–H3_Å": 1.86, "forming_H3–Rh6_Å": 3.51, "bonded": "Al to 2 Al and 2 Rh; H to 1 Rh (×2); H to 1 Al; Rh to 2 Al and 2 Rh; C to 1 Rh (×2)"}, "top": {"eV_against_the_top_on_the_structures_mesh": 0.0, "parting_Al1–H3_Å": 3.15, "forming_H3–Rh6_Å": 1.67, "bonded": "Al to 2 Al and 2 Rh; H to 1 Al (×2); H to 1 Rh; Rh to 2 Al and 2 Rh; C to 1 Rh"}, "after": {"eV_against_the_top_on_the_structures_mesh": -0.6, "parting_Al1–H3_Å": 4.7, "forming_H3–Rh6_Å": 1.8, "bonded": "Al to 2 Al and 2 Rh; H to 1 Rh (×2); H to 1 Al; Rh to 2 Al and 2 Rh; C to 1 Rh"}}, "at_the_top": {"bonds_to_the_slab_Å": {"Al1–Rh(s)": [2.5, 2.53], "Al1–Al(s)": [2.61, 3.15], "H3–Al(s)": [1.96], "H4–Rh(s)": [1.65], "H5–Al(s)": [1.8], "Rh6–Al(s)": [2.41, 2.54], "Rh6–Rh(s)": [2.66, 3.14], "C9–Rh(s)": [2.09]}, "own_bonds_Å": {"Al1–Cl2": 2.1, "Al1–H4": 1.97, "Al1–H5": 1.75, "H3–Rh6": 1.67, "Rh6–C7": 1.91, "C7–O8": 1.15, "Rh6–C9": 2.0, "C9–O10": 1.17}, "bader_charge_e": -0.78, "bader_charges_e": {"Al1": 2.08, "Cl2": -0.79, "Rh6": -0.37, "C7": 0.95, "O8": -1.09, "C9": 0.84, "O10": -1.09}, "work_function_eV": {"clean": 5.05, "with_it": 5.76}, "d_band_centre_of_the_bonded_atoms_when_clean_eV": -1.61, "largest_move_of_a_slab_atom_Å": 0.18, "wavenumbers_cm-1": "4 33 43 50 54 81 104 138 169 189 191 216 261 282 285 362 389 413 425 463 548 611 698 711 1117 1279 1367 1719 1843 2011", "structure_Å": "Al1 0.00 0.00 1.91; Cl2 0.70 -0.28 3.88; H3 2.88 1.26 1.63; H4 -0.99 -1.66 1.55; H5 -1.47 0.95 1.93; Rh6 4.19 2.28 1.79; C7 5.06 1.42 3.26; O8 5.59 0.84 4.10; C9 2.81 3.72 2.03; O10 2.30 4.32 2.89; Al(s) -1.56 1.11 0.14; Al(s) 2.01 -1.48 -0.02; Rh(s) -0.60 -1.48 -0.05; Rh(s) 1.10 0.96 -0.11; Al(s) 3.69 0.88 -0.11; Al(s) 5.47 3.48 -0.05; Rh(s) 2.76 3.56 -0.05; Rh(s) 6.27 1.00 -0.19"}}, "doubts": ["Some of these results are doubtful; see the notes after them."], "notes_on_the_results": {"doubts": ["On a rigid slab the saddle has no imaginary mode, so its lowest one is left out of the rates."]}, "run_times": ["a search for a fragment's poses with the learned potential PET-MAD (69 atoms): 281 s on 16 vCPUs (Intel Xeon).", "a search for a step's saddles with the learned potential PET-MAD (74 atoms): 907 s on 16 vCPUs (AMD EPYC).", "rev-vdW-DF2 search for a saddle and its ends in our DFT code, with the learned potential PET-MAD choosing the steps, 2 runs (74 atoms): 378 to 1,256 s each on 16 vCPUs (AMD EPYC, Intel Xeon).", "rev-vdW-DF2 relaxation of a slab in our DFT code (64 atoms): 21 s on 16 vCPUs (AMD EPYC).", "rev-vdW-DF2 single point on a slab in our DFT code, with a search for lower electronic states, 3 runs (64 to 74 atoms): 12 to 467 s each on 16 vCPUs (AMD EPYC, Intel Xeon).", "r²SCAN+rVV10 single point on a slab in our DFT code, with a search for lower electronic states, 2 runs (64 to 74 atoms): 72 to 279 s each on 16 vCPUs (AMD EPYC, Intel Xeon).", "optB88-vdW single point on a slab in our DFT code, with a search for lower electronic states, 2 runs (64 to 74 atoms): 21 to 58 s each on 16 vCPUs (AMD EPYC).", "RPBE single point on a slab in our DFT code, with a search for lower electronic states, 2 runs (64 to 74 atoms): 18 to 25 s each on 16 vCPUs (AMD EPYC).", "searches for saddles and their ends with a learned potential, and not DFT (74 atoms): 39 s on one shared H100.", "rev-vdW-DF2 force constants of an adsorbate by finite differences in our DFT code, 2 runs (74 atoms): 229 to 305 s each on 16 vCPUs (AMD EPYC)."]}